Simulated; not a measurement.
{"series": "recombinative desorption, as the site changes (reaction: CH₃* + H* → CH₄(g); crystal: Si; face: (001)-2×1 with rebonded SB steps; cover of the other sites: none; site's atoms: Ge and Ge)", "what_changes": "the site", "about": "These values are gathered from the members' own records, and the series may have further members that aren't given here. A pair of members is compared in the methods that have both. The methods disagree on it if two put it in opposite orders, each by more than any stated margin, and it's otherwise too close to tell if one is within that margin. Signs are counted likewise. A percentage is null where the mean size is within the margin. Agreement between methods doesn't show that they're right.", "quantities": [{"quantity": "the reaction energy, in eV", "methods_and_checks": ["Plane-wave PAW DFT on slabs in the DFT code, with no zero-point terms. A learned potential proposed the structures, r²SCAN+rVV10 converged them, and any other method is a single point on those. This sort of step missed our check against measurements. Against 6 measured barriers to the desorption of H₂ from Si, Ge and diamond, and of HCl and HBr from Ge, with zero-point terms added and the lowest of our mechanisms for each, r²SCAN+rVV10 was off by 0.33 eV on average (15% of their mean size), and too high in 4. On the same structures the error was 0.34 eV (15%) in HSE06-D3(BJ), 0.43 eV (19%) in rev-vdW-DF2, 0.49 eV (21%) in RPBE. Of 8 differences over 0.3 eV between those cases, r²SCAN+rVV10 had the right sign in 8, and was off by 0.63 eV (39%) on average. Most of the references rest on desorption peaks with an assumed prefactor, and are uncertain by about 15%. The largest misses, on diamond, are each for one mechanism. RPBE has no dispersion term, so can put a state that dispersion binds, as it does a large adsorbed molecule, far too high. The methods' agreement is therefore also counted without it."], "members": [{"member": "at the two atoms of the upper terrace's last dimer (Ge–CH₃ and Ge–H)", "note": "Its own record lists a doubt.", "r²SCAN+rVV10": 0.92, "HSE06-D3(BJ)": 0.9, "rev-vdW-DF2": 0.6, "RPBE": 0.31}, {"member": "at two neighbouring rebonded atoms at a step's foot (Ge–CH₃ and Ge–H)", "note": "Its own record lists a doubt.", "r²SCAN+rVV10": 1.13, "HSE06-D3(BJ)": 1.09, "rev-vdW-DF2": 0.8, "RPBE": 0.45}], "agreement": {"margin": 0.03, "all methods but RPBE": {"on_each_member's_sign": {"agree": 2, "disagree": 0}, "on_each_pair's_order": {"agree": 1, "disagree": 0}}, "all methods": {"on_each_member's_sign": {"agree": 2, "disagree": 0}, "on_each_pair's_order": {"agree": 1, "disagree": 0}}, "HSE06-D3(BJ) against r²SCAN+rVV10": {"on_each_member's_sign": {"agree": 2, "disagree": 0}, "on_each_pair's_order": {"agree": 1, "disagree": 0}, "mean_difference": -0.03, "mean_absolute_difference_as_percent_of_the_mean_size": 2.9, "mean_absolute_difference_in_changes_between_members_as_percent_of_their_mean_size": 9.5}, "rev-vdW-DF2 against r²SCAN+rVV10": {"on_each_member's_sign": {"agree": 2, "disagree": 0}, "on_each_pair's_order": {"agree": 1, "disagree": 0}, "mean_difference": -0.325, "mean_absolute_difference_as_percent_of_the_mean_size": 31.7, "mean_absolute_difference_in_changes_between_members_as_percent_of_their_mean_size": 4.8}, "RPBE against r²SCAN+rVV10": {"on_each_member's_sign": {"agree": 2, "disagree": 0}, "on_each_pair's_order": {"agree": 1, "disagree": 0}, "mean_difference": -0.645, "mean_absolute_difference_as_percent_of_the_mean_size": 62.9, "mean_absolute_difference_in_changes_between_members_as_percent_of_their_mean_size": 33.3}}}]}